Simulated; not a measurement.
{"formula": "Cd3BeTe4", "space_group": "I-42m", "property": "point defect", "of": {"defect": "Te on Cd's site", "site": ["Cd", "2a", 0, 0, 0]}, "method": {"name": "DD-RSH-CAM supercell at one k-point, with the atoms held where r²SCAN+rVV10 left them after a search in PBEsol, and corrected for its size", "program": "VASP 6.6.1, with our DFT code for the band gap and the permittivities, and pydefect 0.10.1 for the correction"}, "notes": ["Charges from +4 to −2 were calculated, in a supercell of 48 atoms whose images lie 11.8 Å apart. There, at one mean-value k-point, away from Γ, VASP relaxed 30 defect structures with PBEsol, and then, with r²SCAN+rVV10, the best at each charge that the defect held. A relaxation stops, often at its first step in the second functional, once it is predicted to gain under 4 meV more in the first or 8 meV in the second, and that gain is counted. One that runs out of steps may have up to 50 meV left. The size correction (after Kumagai and Oba) uses a static permittivity of 10.1 to 10.4 by axis. Of two sites it is on the one that is lowest at a charge of +4, by 0.05 eV in PBEsol. Its other charges were started only there, and on another site its levels may differ.", "Only the nearest neighbours are listed, so longer bonds may be left out.", "The remaining notes are on the crystal's structure and ground state.", "The gap in r²SCAN+rVV10 is typically 20 to 30% too narrow, by our tests.", "With spin–orbit coupling a gap in r²SCAN+rVV10 is usually too narrow, so it needn't be nearer the real one than the gap without."], "caution": "Some of these results are doubtful; see the notes after them.", "values": {"host_band_gap_eV": 2.42, "stable_charges": [2, 1, 0, -2], "further_charges_may_be_stable": true, "transition_levels": [{"charges": "+2/+1", "above_valence_band_eV": 0.13, "below_conduction_band_eV": 2.28}, {"charges": "+1/0", "above_valence_band_eV": 0.53, "below_conduction_band_eV": 1.89}, {"charges": "0/-2", "above_valence_band_eV": 1.61, "below_conduction_band_eV": 0.81}]}, "structure": {"cell": {"a": 6.305, "c": 12.496}, "sites": [["Cd", "2a", 0, 0, 0], ["Cd", "4d", 0, 0.5, 0.25], ["Be", "2b", 0, 0, 0.5], ["Te", "8i", 0.2248, 0.2248, 0.3857]], "relaxed_in": "r²SCAN+rVV10", "starting_structure": "a calculated one from the Alexandria database"}, "ground_state": {"method": "r²SCAN+rVV10", "program": "our DFT code", "energy_above_hull_meV_per_atom": 15, "magnetic_order": "none"}, "notes_on_the_results": {"notes": ["VASP then ran DD-RSH-CAM on five of the defect's structures and on the perfect cell, with the atoms held. Those are the states that were stable in r²SCAN or might become so, and the hybrid hasn't tested any other charge. The valence-band top is the perfect cell's highest level, moved by r²SCAN's step from its k-point to the true top, and the gap of 2.4 eV is DD-RSH-CAM's by our DFT code. These values leave out spin–orbit coupling, which narrows the ground state's gap by 0.27 eV. DD-RSH-CAM's share of exact exchange falls from 100% at short range to 13% at long range, which is the inverse of the crystal's electronic permittivity, and is half way between at 0.4 Å.", "As the Fermi level rises through the gap, the defect's charge goes from +2 to +1, then 0, then −2. (+2/+1) lies 0.13 eV above the valence-band top and 2.28 eV below the conduction-band bottom. (+1/0) lies 0.53 eV above the valence-band top and 1.89 eV below the conduction-band bottom. (0/−2) lies 1.61 eV above the valence-band top and 0.81 eV below the conduction-band bottom. It takes more than one electron at once, but there the charge −1 lies 0.01 eV higher, so near that a negative U isn't shown.", "Counting from the valence-band top, the study from r²SCAN+rVV10's energies, in HSE06's gap of 2.1 eV, has (+2/+1) at 0.02 eV; (+1/0) at 0.41 eV; (0/−1) at 1.35 eV; (−1/−2) at 1.38 eV. That puts (+2/+1) 2.05 eV, (+1/0) 1.65 eV, (0/−1) 0.71 eV and (−1/−2) 0.69 eV below HSE06's conduction-band bottom.", "At a charge of +2, it has 4 Te at 2.95 to 3.03 Å, where Cd had 4 Te at 2.84 Å. At a charge of +1, with one unpaired electron and 84% of the atoms' spin on two Te, it has 4 Te at 2.87 to 3.35 Å, where Cd had 4 Te at 2.84 Å, and lies 0.5 Å off the site. At a charge of 0, it has 3 Te at 2.83 to 3.00 Å, where Cd had 4 Te at 2.84 Å (of which 1 Te is now 3.70 Å away), and lies 0.9 Å off the site. At a charge of −2, it has 2 Te at 2.87 to 3.18 Å and 2 Cd at 2.91 Å, where Cd had 4 Te at 2.84 Å (of which 2 Te are now 3.70 Å away), and lies 1.6 Å off the site, and one Te atom has moved 1.2 Å away from the defect's site, and two Te have formed a bond of 3.27 Å.", "That near the valence-band top, and at so high a charge, (+2/+1) may not lie in the gap at all, given the error of the correction for the cell's size."], "on_the_method": {"known_error": "This sort of defect wasn't checked systematically, but donors' levels deeper than 0.1 eV were 0.4 eV from measured ones on average, and anion vacancies' 0.2 eV."}}, "run_times": {"this_property": ["Our DFT code, r²SCAN DFPT permittivity and Born charges with their ground state (8 atoms, 75 k-points, 6×6×6 k-mesh for the density and further k-points of its own for the field's response): 26 s on 16 vCPUs (AMD EPYC).", "Our DFT code, RPA@r²SCAN dielectric matrix at one q-point with its ground state (8 atoms, 4 k-points, 1,036 empty bands, 150 eV screening cutoff): 32 s on 16 vCPUs (AMD EPYC).", "Our DFT code, DD-RSH-CAM single point (8 atoms, 75 k-points): 87 s on 16 vCPUs (AMD EPYC).", "Our DFT code, DD-RSH-CAM's screened stand-in single point with band energies (8 atoms, 75 k-points, bands at 2 k-points): 88 s on 16 vCPUs (AMD EPYC).", "Our DFT code, r²SCAN single point, 2 runs (8 atoms): 8 s (36 k-points) and 11 s (147 k-points) on 4 vCPUs (AMD EPYC).", "Our DFT code, r²SCAN single point with band energies, 2 runs (8 atoms, 36 k-points): 7 s (bands at 3 k-points) and 16 s (bands at 39 k-points) on 4 vCPUs (AMD EPYC).", "Our DFT code, HSE06 single point with band energies (8 atoms, 75 k-points, bands at 2 k-points): 69 s on 16 vCPUs (AMD EPYC).", "Our DFT code, r²SCAN single point with band energies (8 atoms, 75 k-points, bands at 4 k-points): 9 s on 4 vCPUs (AMD EPYC).", "Our DFT code, r²SCAN DFPT Γ-point phonons, permittivity and Born charges with their ground state (8 atoms, 75 k-points, 6×6×6 k-mesh for the density and further k-points of its own for the field's response): 51 s on 16 vCPUs (AMD EPYC).", "pydefect, finite-size charge corrections, 32 runs: 2 s each on 4 vCPUs (AMD EPYC), summing to 64 s.", "Its runs, timed or not, include those on the perfect crystal, and the semilocal search for the defect's structures."]}}